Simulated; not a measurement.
{"formula": "Ba2MnInSe5", "space_group": "Cmc2_1", "property": "Bader charges", "method": {"name": "r²SCAN+rVV10, with Bader's analysis of the density", "program": "our DFT code", "known_error": "In our tests on over 100 crystals, our DFT code's and VASP's mean charges of an element differed by 0.01 e in the median, and by about 0.3 e at most, in perchlorates, where our DFT code's match a calculation with all the electrons."}, "notes": ["Sites are numbered by element in the order of the structure's list, and are given only where an element's atoms differ by 0.05 e or more.", "A Bader charge is not an oxidation state: in a salt it's usually smaller, and in an alloy it also counts how the atoms share the space.", "Our own script averages the atoms' charges, and gives any maximum of the density on a bond between two like atoms of a non-metal or metalloid to those atoms.", "Electrons between the atoms, as in an electride, count as an atom's unless the density has a maximum there.", "The remaining notes are on the crystal's structure and ground state.", "Without a U, r²SCAN+rVV10 can turn an insulating sulfide or selenide with moments into a metal, as r²SCAN did GaV₄S₈ in our tests, though most such metals had no gap in HSE06 either.", "r²SCAN+rVV10 can give a metal moments that are too large, or that the real one lacks, and can choose the wrong order."], "values": {"mean_charges_e": {"Ba": 1.45, "Mn": 1.11, "In": 1.22, "Se": -1.05}, "charges_of_unlike_sites_e": {"Se1": -0.92, "Se2": -1.05, "Se3": -1.02, "Se4": -1.15, "Se5": -1.09}, "mean_basin_volumes_Å3": {"Ba": 26.5, "Mn": 13.8, "In": 17.8, "Se": 34.1}}, "structure": {"cell": {"a": 4.217, "b": 18.743, "c": 12.894}, "sites": [["Ba", "4a", 0, 0.1183, 0], ["Ba", "4a", 0, 0.1271, 0.3726], ["Mn", "4a", 0, 0.4402, 0.2517], ["In", "4a", 0, 0.2121, 0.6631], ["Se", "4a", 0, 0.0487, 0.6545], ["Se", "4a", 0, 0.2921, 0.0253], ["Se", "4a", 0, 0.3131, 0.3111], ["Se", "4a", 0, 0.3515, 0.6851], ["Se", "4a", 0, 0.5, 0.4162]], "relaxed_in": "r²SCAN+rVV10", "starting_structure": "a calculated one from the Alexandria database"}, "ground_state": {"method": "r²SCAN+rVV10", "program": "our DFT code", "energy_above_hull_meV_per_atom": 80, "magnetic_order": "ferromagnetic"}, "run_times": {"this_property": ["Our DFT code, r²SCAN+rVV10 single point with Bader charges (18 atoms, 192 k-points, spin-polarised): 2.6 min on 16 vCPUs (AMD EPYC)."]}}